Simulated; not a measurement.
{"material": "amorphous Si₆₀B₄₀ oxide", "nominal_atomic_percent": {"B": 14.29, "O": 64.29, "Si": 21.43}, "how_its_cells_were_made": "The learned potential PET-MAD-S 1.6 cooled 6 melts of about 98 atoms (starting temperature 4300 to 4500 K) at 120 K/ps, with its pressure corrected to DFT's, to 45% of their starting temperature, and then to 300 K in a few ps. VASP, in r²SCAN+rVV10 without spin, then relaxed each glass's atoms and volume at 0 K. Springs kept the hot anions from pairing. So fast a quench leaves more disorder than a real glass has, and the composition may really crystallise or unmix.", "cell": "Number 4 of 6. One cell's values scatter about the glass's.", "atoms_in_the_cell": {"B": 14, "O": 63, "Si": 21}, "structure": {"method": "A learned potential's quench, last relaxed in r²SCAN+rVV10 by our DFT code.", "cubic_cell_side_angstrom": 11.018, "positions_angstrom": {"B": [[2.8, 3.1, 9.99], [6.14, 10.63, 7.08], [8.37, 10.32, 1.1], [0.25, 8.77, 0.42], [5.7, 3.76, 6.05], [4.85, 1.72, 3.27], [9.07, 8.74, 10.54], [2.19, 5.27, 8.85], [4.85, 9.29, 10.1], [9.74, 4.73, 5.05], [10.44, 10.64, 7.12], [8.23, 1.41, 10.85], [1.12, 6.88, 10.32], [6.28, 7.18, 2.88]], "O": [[9.47, 3.39, 4.9], [5.72, 6.03, 3.41], [0.48, 0.34, 6.64], [10.19, 8.41, 4.19], [2.92, 0.28, 0.68], [6.95, 3.77, 5.52], [10.39, 9.07, 10.45], [5.25, 1.51, 0.11], [8.17, 7.79, 5.87], [1.7, 0.16, 3.01], [8.49, 8.06, 9.52], [8.49, 10.23, 4.89], [4.16, 8.56, 11.0], [7.77, 1.54, 4.29], [4.41, 10.52, 9.67], [6.73, 6.94, 7.94], [5.58, 8.07, 2.15], [10.99, 4.11, 0.32], [9.61, 0.13, 8.08], [0.7, 2.4, 2.09], [2.86, 1.45, 6.48], [8.35, 9.02, 0.68], [10.16, 0.7, 3.4], [8.25, 1.87, 9.56], [2.22, 6.23, 9.82], [5.11, 0.17, 6.37], [1.5, 5.47, 7.69], [1.26, 7.23, 3.24], [8.45, 2.1, 6.88], [5.24, 2.75, 6.88], [7.67, 2.11, 0.87], [5.47, 7.27, 5.61], [4.37, 0.53, 2.81], [7.99, 10.69, 2.35], [1.32, 7.98, 0.08], [6.66, 6.47, 10.62], [7.91, 5.23, 1.76], [8.75, 0.18, 0.11], [10.87, 6.39, 10.16], [3.27, 9.24, 2.35], [2.8, 4.06, 9.03], [5.56, 2.59, 2.48], [6.01, 8.83, 9.59], [4.85, 4.77, 5.74], [2.45, 3.33, 0.29], [1.05, 2.02, 4.66], [0.07, 9.12, 1.74], [6.38, 9.32, 6.9], [4.6, 2.07, 4.56], [10.51, 5.16, 6.09], [0.79, 2.97, 7.02], [8.63, 4.84, 10.35], [3.28, 6.08, 4.26], [10.21, 9.38, 6.63], [1.71, 4.79, 2.36], [7.61, 7.41, 3.09], [9.21, 5.6, 4.16], [3.19, 1.86, 9.59], [6.12, 4.05, 0.29], [9.97, 6.84, 2.07], [6.91, 0.32, 7.96], [3.36, 6.69, 1.69], [10.43, 4.27, 8.67]], "Si": [[3.05, 10.82, 2.22], [4.41, 1.59, 6.1], [6.11, 2.57, 0.95], [4.08, 8.12, 1.52], [1.21, 3.69, 1.27], [7.33, 5.14, 0.24], [0.28, 4.45, 7.32], [8.31, 1.09, 8.13], [6.68, 7.8, 6.55], [3.93, 0.78, 10.54], [8.62, 0.29, 3.7], [1.29, 1.68, 6.22], [8.66, 6.22, 2.79], [4.83, 6.04, 4.76], [10.22, 4.9, 10.14], [6.95, 7.54, 9.44], [2.41, 6.16, 2.89], [9.26, 8.9, 5.41], [10.91, 7.93, 2.84], [8.13, 2.66, 5.41], [0.62, 1.33, 3.28]]}}, "density": {"method": "The volume that VASP's r²SCAN+rVV10 gave after the learned potential's quench.", "known_error": "It was 4% from the measured density (root mean square) in 45 oxide glasses and dense films.", "g_per_cm3": 2.17}, "thermal_conductivity": {"method": "Calculated by the harmonic theory of Allen and Feldman, in r²SCAN+rVV10 without spin, by our plane-wave PAW DFT code. That relaxed the cell's atoms again at its volume, to 0.003 eV/Å, and found its force constants by perturbation theory, at 500 eV and Γ. They were interpolated to 4×4×4 wavevectors, with the long-ranged forces of the Born charges. A mode's diffusivity sums its couplings to the others by the heat flux, and we gave that sum's delta function a Gaussian's standard deviation of 1.7 meV, which is four spacings of the lower half of the modes. The modes have Bose–Einstein statistics, and the structure is frozen at every temperature. Anharmonicity, the long free paths of sound waves, any electrons' heat and a film's interfaces are left out.", "known_error": "It usually reads low, and it failed its check on films. For about 55 bulk oxide glasses at room temperature, it gave a median 0.8 of the measured value, and 0.65 to 1.1 for eight in ten. About a quarter of those were measured as diffusivities, which we multiplied by our own heat capacities. For 19 oxide and nitride films the median was 0.8 too, but that range was 0.5 to 1.6, and it predicted the changes between one laboratory's films no better than assuming none. In–Zn and In–Ga–Zn oxides read 0.45 to 0.75, and no oxide of Hf or Zr could be checked. Other temperatures are nearly unchecked, and the cold values can be much lower still, as Si₃N₄'s was at 100 K.", "at_300_k_w_per_m_k": 0.809, "along_x_y_and_z_at_300_k_w_per_m_k": [0.838, 0.828, 0.762], "by_temperature_w_per_m_k": {"100 K": 0.4, "150 K": 0.554, "200 K": 0.664, "250 K": 0.746, "300 K": 0.809, "400 K": 0.901, "500 K": 0.962, "600 K": 1.01}}, "dielectric_response": {"method": "Perturbation theory in r²SCAN+rVV10 by our DFT code, on a shifted 2×2×2 mesh, with the ions' part from the harmonic modes at Γ. One soft mode can dominate that part in a cell.", "known_error": "These weren't themselves checked against measurements. In 356 oxide cells both constants were a median 2% above those of a method in VASP, whose static constant erred by about 25% against measured oxides. That one was 1.6 to 1.8 times too high for five of nine films with much La or Zr, and only 0.4 to 0.6 of the four highest measured constants, those of Nb₂O₅, SrTa₂O₆, LaLuO₃ and a bismuth borate.", "electronic_dielectric_constant": 2.18, "static_dielectric_constant": 3.75, "mean_born_charges_e": {"B": 2.22, "O": -1.59, "Si": 3.28}}, "run_times": ["r²SCAN+rVV10 relaxation, perturbation theory with a field and Allen–Feldman sums in our DFT code (98 atoms): 437 s on 16 vCPUs (AMD EPYC)."]}